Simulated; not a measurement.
{"formula": "C14H14CdN2O5", "space_group": "P-1", "property": "relaxed structure and formation energy", "method": {"name": "r²SCAN+rVV10", "program": "dft", "known_error": "On molecular and organic crystals with hydrogen in our tests, none with a Hubbard U, it put 14 formation energies 0.1 eV per atom below their measured enthalpies, and made volumes 5% too small, on average. Its competing phases and elements may have used any of our builds. Put on one zero, their energies agreed within 0.13 meV per atom in nine of ten, but about one magnetic run in fifty ended in another state."}, "notes": ["The hull is built from a list of measured and predicted phases of these elements, in the same method. Most of those were relaxed by a learned potential and then loosely by DFT, which in a few left the potential's cell as it was.", "The formation energy leaves out zero-point energy, which matters with so much hydrogen.", "An organic compound can lie far above the hull and still keep, since its bonds change only over high barriers.", "The groups are judged by their atoms' distances, and leave out bonds to metals.", "A label such as N1 counts that element's sites, in the structure's order.", "The formation energy is relative to N₂ molecules, H₂ molecules, hcp Cd, graphite and O₂ molecules.", "Our list of phases has no other structure of this formula, so none was compared.", "The gap in r²SCAN+rVV10 is typically 20 to 30% too narrow, by our tests."], "structure": {"cell": {"a": 7.168, "b": 8.075, "c": 12.643, "alpha": 111.23, "beta": 91.48, "gamma": 96.65}, "sites": [["N", "2i", 0.1544, 0.2989, 0.1402], ["N", "2i", 0.2824, 0.6648, 0.3842], ["H", "2i", 0.0506, 0.1819, 0.2515], ["H", "2i", 0.0969, 0.561, 0.4724], ["H", "2i", 0.1177, 0.2122, 0.5495], ["H", "2i", 0.167, 0.0092, 0.4483], ["H", "2i", 0.218, 0.5787, 0.9511], ["H", "2i", 0.212, 0.0561, 0.5962], ["H", "2i", 0.2663, 0.3936, 0.0212], ["H", "2i", 0.255, 0.0934, 0.801], ["H", "2i", 0.3154, 0.5614, 0.8357], ["H", "2i", 0.2939, 0.8412, 0.9577], ["H", "2i", 0.3608, 0.2026, 0.3558], ["H", "2i", 0.4324, -0.0261, 0.8272], ["H", "2i", 0.4714, 0.2124, 0.8722], ["H", "2i", 0.4878, 0.7732, 0.3075], ["Cd", "2i", 0.0497, 0.5712, 0.2337], ["C", "2i", 0.1209, 0.1598, 0.1735], ["C", "2i", 0.1352, 0.8419, 0.1533], ["C", "2i", 0.1717, 0.9924, 0.1111], ["C", "2i", 0.2167, 0.1134, 0.5302], ["C", "2i", 0.2391, 0.2768, 0.044], ["C", "2i", 0.2372, 0.6287, 0.4761], ["C", "2i", 0.2547, 0.9701, 0.0093], ["C", "2i", 0.2885, 0.1135, 0.9731], ["C", "2i", 0.3005, 0.6214, 0.6694], ["C", "2i", 0.3613, 0.6738, 0.5715], ["C", "2i", 0.368, 0.0964, 0.862], ["C", "2i", 0.4094, 0.2018, 0.5249], ["C", "2i", 0.4556, 0.747, 0.3839], ["C", "2i", 0.4602, 0.2394, 0.4294], ["O", "2i", 0.066, 0.8719, 0.2481], ["O", "2i", 0.1329, 0.5427, 0.6575], ["O", "2i", 0.1757, 0.6883, 0.0932], ["O", "2i", 0.2337, 0.4949, 0.8741], ["O", "2i", 0.4163, 0.6564, 0.7527]], "relaxed_in": "r²SCAN+rVV10", "before_relaxation": {"source": "a measured one from the Crystallography Open Database", "space_group": "P-1", "cell": {"a": 7.55, "b": 8.107, "c": 12.775, "alpha": 108.25, "beta": 92.21, "gamma": 100.36}, "sites": [["N", "2i", 0.154, 0.2997, 0.1447], ["N", "2i", 0.2844, 0.6494, 0.381], ["H", "2i", 0.0713, 0.1642, 0.2432], ["H", "2i", 0.1203, 0.5608, 0.4749], ["H", "2i", 0.1459, 0.196, 0.5354], ["H", "2i", 0.1925, 0.0126, 0.4708], ["H", "2i", 0.208, 0.5772, 0.9525], ["H", "2i", 0.2233, 0.0854, 0.6005], ["H", "2i", 0.256, 0.3873, 0.0288], ["H", "2i", 0.2659, 0.1352, 0.8255], ["H", "2i", 0.2836, 0.5741, 0.8499], ["H", "2i", 0.286, 0.8854, 0.981], ["H", "2i", 0.3882, 0.2065, 0.3693], ["H", "2i", 0.3993, 0.0195, 0.8476], ["H", "2i", 0.4575, 0.2268, 0.8897], ["H", "2i", 0.4882, 0.753, 0.3161], ["Cd", "2i", 0.0563, 0.5578, 0.2333], ["C", "2i", 0.1255, 0.157, 0.1782], ["C", "2i", 0.1383, 0.8426, 0.161], ["C", "2i", 0.1738, 0.9988, 0.1196], ["C", "2i", 0.2275, 0.1175, 0.5343], ["C", "2i", 0.2327, 0.287, 0.0507], ["C", "2i", 0.238, 0.6191, 0.474], ["C", "2i", 0.2523, 0.9898, 0.0219], ["C", "2i", 0.2811, 0.1351, 0.9847], ["C", "2i", 0.2912, 0.6285, 0.6703], ["C", "2i", 0.3562, 0.67, 0.5693], ["C", "2i", 0.3578, 0.1286, 0.8772], ["C", "2i", 0.4178, 0.2095, 0.5283], ["C", "2i", 0.4543, 0.7328, 0.381], ["C", "2i", 0.4703, 0.2429, 0.4322], ["O", "2i", 0.0686, 0.8589, 0.2497], ["O", "2i", 0.128, 0.548, 0.6593], ["O", "2i", 0.1805, 0.6995, 0.1041], ["O", "2i", 0.2097, 0.5228, 0.8839], ["O", "2i", 0.3974, 0.6736, 0.7548]]}}, "values": {"formation_energy_eV_per_atom": -0.368, "energy_above_hull_meV_per_atom": 149, "cohesive_energy_eV_per_atom": 4.97, "band_gap_eV": 3.54, "gap_is_direct": true, "least_direct_gap_eV": 3.54, "density_g_per_cm3": 1.98, "volume_Å3_per_atom": 9.38, "magnetic_order": "none", "covalent_groups_of_non_metals_per_formula_unit": {"C7H6NO2": 2, "H2O": 1}, "dimensions_of_bonding": 1, "is_polar": false, "nearest_neighbours_Å": {"H–O": 0.98, "H–C": 1.08, "C–O": 1.25, "N–C": 1.33, "C–C": 1.39, "Cd–O": 2.28}, "neighbours": {"N1 and N2": "2 C at 1.33 to 1.34 Å (118 to 119° apart) and 1 Cd at 2.31 to 2.34 Å", "H1, H2, H3, H4, H6, H7, H8, H10, H11, H12, H13 and H14": "1 C at 1.08 to 1.09 Å", "H5 and H9": "1 O at 0.98 to 1.00 Å, facing 1 O at 1.64 to 1.74 Å (O–H···O 168 to 169°)", "Cd": "4 O at 2.28 to 2.44 Å and 2 N at 2.31 and 2.34 Å", "C1, C5, C6 and C13": "1 H at 1.08 to 1.09 Å, 1 N at 1.33 to 1.34 Å and 1 C at 1.39 Å (N–C–C 122 to 124°)", "C2 and C9": "2 O at 1.25 to 1.27 Å (122 to 126° apart) and 1 C at 1.49 to 1.51 Å", "C3, C8, C10 and C12": "3 C at 1.39 to 1.51 Å", "C4 and C11": "3 H at 1.09 Å and 1 C at 1.49 to 1.50 Å", "C7 and C14": "1 H at 1.08 to 1.09 Å and 2 C at 1.39 to 1.40 Å (C–C–C 120°)", "O1, O2 and O3": "1 C at 1.26 to 1.27 Å and 1 Cd at 2.28 to 2.44 Å (C–O–Cd 89 to 135°)", "O4": "2 H at 0.98 and 1.00 Å (108° apart) and 1 Cd at 2.31 Å", "O5": "1 C at 1.25 Å"}, "lowest_mixture_of_other_formulas": [{"formula": "NH3·H2O", "space_group": "Pbca", "share_of_atoms": 0.389, "formation_energy_eV_per_atom": -0.675}, {"formula": "C", "share_of_atoms": 0.389}, {"formula": "Cd(OH)2", "space_group": "Cm", "share_of_atoms": 0.139, "formation_energy_eV_per_atom": -1.19, "structure_is_from": "the Materials Project"}, {"formula": "H2O", "space_group": "R-3", "share_of_atoms": 0.083, "formation_energy_eV_per_atom": -1.067, "structure_is_from": "the Materials Project"}], "energy_above_that_mixture_meV_per_atom": 149}, "measured": ["Measured at an unlisted temperature: a = 7.550 Å, b = 8.107 Å, c = 12.775 Å, α = 108.25°, β = 92.21° and γ = 100.36° (Li et al., CrystEngComm, 2014; COD 7216789). The relaxed volume is 7.0% smaller. In the measured cell, the relaxed fractional coordinates put the farthest atom 0.49 Å from its measured place."], "notes_on_the_results": {"notes": ["DFT reaches this structure both by itself and after a learned potential has taken the relaxation's first steps. No distortion of lower symmetry was looked for, except any that an order of spins or orbitals brings, so the crystal may be unstable against one.", "Its volume ends 7% smaller than in the measured structure from which it began. The calculation leaves out thermal and zero-point expansion.", "The strongest bonds, judged by their lengths, form chains, and the shortest contact between those is H–O at 1.74 Å. Between atoms other than H it is O–O at 2.71 Å.", "No moments survive from a start with parallel spins.", "The band gap is direct, at the zone-boundary point k = (0, 0.5, −0.5). Here k is in the reciprocal axes of the conventional cell."]}, "run_times": {"relaxation_and_ground_state": ["The learned potential PET-MAD, first guess at the structure, which DFT may not use (72 atoms): 62 s on 4 vCPUs (AMD EPYC).", "r²SCAN+rVV10 single point, 2 runs (72 atoms, 18 k-points, spin-polarised): 19 to 22 s each on 16 vCPUs (AMD EPYC).", "r²SCAN+rVV10 relaxation, 5 runs (72 atoms): from 11 s (12 k-points, 2 steps) to 55 s (18 k-points, 14 steps) on 16 vCPUs (AMD EPYC), summing to 2.7 min.", "r²SCAN+rVV10 single point with band energies, 3 runs (72 atoms, 18 k-points): from 18 s (bands at 24 k-points) to 39 s (bands at 94 k-points) on 16 vCPUs (AMD EPYC), summing to 77 s.", "Together these used 79 vCPU-minutes."]}}